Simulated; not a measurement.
{"formula": "NH4PH2Se2", "space_group": "Cmme", "property": "effective masses", "method": {"name": "r²SCAN+rVV10 without spin–orbit coupling or phonons, as the bare bands' conductivity masses, averaged over each edge's carriers at 300 K", "program": "The DFT code and BoltzTraP2 26.3.1", "known_error": "We have no test on crystals of molecules, whose masses depend strongly on the functional, and whose real carriers often hop as small polarons."}, "notes": ["A carrier's mass is the harmonic mean over directions.", "The distance to the next band is the least at one k-point, among the states within 0.1 eV of the edge.", "Coordinates of k are in the reciprocal axes of the conventional cell.", "The remaining notes are on the crystal's structure and ground state.", "In a crystal of molecules, the gap in r²SCAN+rVV10 was typically 35 to 45% narrower than by G₀W₀ in our tests."], "structure": {"cell": {"a": 9.033, "b": 14.168, "c": 4.281}, "sites": [["N", "4a", 0.25, 0, 0], ["H", "8n", 0.1198, 0.25, 0.0608], ["H", "16o", 0.1845, 0.0421, 0.8606], ["P", "4g", 0, 0.25, 0.272], ["Se", "8m", 0, 0.1156, 0.5119]], "relaxed_in": "r²SCAN+rVV10", "starting_structure": "a calculated one, made by putting other elements into a structure from the Materials Project or the Crystallography Open Database and relaxing it with the learned potential PET-OMat"}, "values": {"electron_mass_mₑ": 0.39, "electron_masses_by_direction_mₑ": {"along b": 0.14, "along a": 2.4, "along c": 3.7}, "electron_density_of_states_mass_mₑ": 1.4, "effective_density_of_conduction_states_at_300_K_per_cm3": 4e+19, "conduction_bottom_at": "Γ", "distance_to_the_next_conduction_band_eV": 0.77, "hole_mass_mₑ": 0.57, "hole_masses_by_direction_mₑ": {"along b": 0.29, "along c": 0.59, "along a": 16}, "hole_density_of_states_mass_mₑ": 1.2, "effective_density_of_valence_states_at_300_K_per_cm3": 3.3e+19, "valence_top_at": "zone-boundary point k = (0, 1, 0)", "distance_to_the_next_valence_band_eV": 0.22}, "ground_state": {"method": "r²SCAN+rVV10", "program": "dft", "energy_above_hull_meV_per_atom": 0, "magnetic_order": "none"}, "run_times": {"this_property": ["r²SCAN+rVV10 single point with band energies, 6 runs (20 atoms, 32 k-points): from 7 s (bands at 42 k-points) to 33 s (bands at 320 k-points) on 16 vCPUs (Intel Xeon), summing to 99 s.", "r²SCAN+rVV10 single point with band energies (20 atoms, 32 k-points, bands at 1 k-point): 10 s on 4 vCPUs (Intel Xeon).", "BoltzTraP2, band interpolation and Boltzmann transport (20 atoms, 3 bands, 705 irreducible k-points): 13 s on 4 vCPUs (Intel Xeon).", "Together these used 28 vCPU-minutes."]}}